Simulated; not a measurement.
{"property": "capture of carriers at a defect's level", "host": "rutile SnO₂", "formula": "SnO2", "space_group": "P4_2/mnm", "defect": "Hg on a site of Sn", "symbol": "Hg_Sn", "level": "(-1/-2)", "series": ["Capture at the levels of Hg_Sn in rutile SnO₂", "Capture at the (-1/-2) level of Hg_Sn in rutile SnO₂, alone and with a neighbouring defect", "Capture at the (-1/-2) level of defects on a site of Sn in rutile SnO₂", "Capture at the (-1/-2) level of Hg on a cation's site, in several hosts"], "method": "Every value is calculated by DFT, and not measured, in our plane-wave PAW DFT code. Each is under its method's name: the screened hybrid HSE06; DD-r²SCAN, which is r²SCAN with a share of 1/ε∞ = 0.243 of unscreened exact exchange; the middle-range hybrid HISS; or plain r²SCAN, whose gap is too narrow. The cell has 120 sites, on r²SCAN's lattice, with one mean-value k-point and smooth cutoffs centred on 510 eV (HSE06 and HISS) and 540 eV (DD-r²SCAN and r²SCAN). Each charge's start came from a search of many sites, shapes and spins in r²SCAN and HSE06. HSE06 relaxed those starts. To find two states that a downhill path joins, one charge's structure is then given the other charge and relaxed. Each method relaxed both states at those spins, and followed each along the line through the minima, with closed shells kept unpolarised. Lower electronic states were searched for at both minima's structures, and not at the other points. The points take a looser SCF tolerance than the default, which moved a test's energy by under 0.2 meV. Where the carrier leaves its orbital on the defect, the difference of the two curves is extended as a straight line. Levels have Kumagai and Oba's correction (Phys. Rev. B 89, 195205), and count from that method's own band edges. The ions beyond the cell are added, as a second vibration that a point charge displaces, to the relaxation energies, Huang–Rhys factors, light, barriers and cross-sections. Cross-sections follow Alkauskas, Yan and Van de Walle (Phys. Rev. B 90, 075202), on each method's anharmonic curves. All take HSE06's electron–phonon coupling with the bands within 26 meV of the edge, uncorrected for the cell's charge, and a point charge's Sommerfeld factor at HSE06's harmonic mean mass. That analysis is by our own code. There is no spin–orbit coupling, dispersion term, vibrational entropy or narrowing of the gap by vibrations.", "lab_check": {"result": "This kind missed most of the marks that were set before it was compared with measurements. Only its levels passed. The figures are HSE06's, mostly for Si, Ge and GaN, and no gate oxide or silicon nitride was checked.", "levels": "Passed in HSE06 and DD-r²SCAN, and missed in the other two. 55 of 57 were found, and missed by 0.13 eV on average (10% of the gap), and by up to 0.67. DD-r²SCAN's missed by 0.13, HISS's by 0.18 and r²SCAN's by 0.28. Differences within a host missed by 0.14 eV, which is 90% of their mean size, though those over 0.2 eV had the right sign in 93% of pairs. The only three in oxides (Ga₂O₃ and ZnO) were all about 0.4 eV too shallow (34 to 71% of their depth). HSE06's gaps of GaN and AlN are 8% too narrow, and the other hybrids' 5 to 16% too wide. Oxides' gaps may be further off.", "relaxation_energies": "Missed. 20 were too large by 0.17 eV on average (53% of the measured mean), as an offset and not a factor, and the other hybrids' were larger still. In GaN about 0.07 eV of that comes from how the measured ones are defined. Changes within a host were good to 28%, and those over 0.1 eV had the right sign in 96% of pairs. Ten phonon energies were 37% too low, largely as they leave out the ions beyond the cell.", "light": "Missed. All 16 energies were too low, by 0.45 eV on average (17%; DD-r²SCAN's missed by 12% and HISS's by 11%) and by up to 1.3 in ZnO, though changes over 0.2 eV within a host all had the right sign. Ten widths in GaN were within 11% on average, but their order was unreliable.", "cross_sections": "Missed badly. 30 of 44 got a value. The 16 that release under three times their relaxation energy were off by a median factor of 10, and by up to 10⁵. The other 14 were off by a median factor of about 6,000, and by up to 10¹⁰ or more, nearly all too low, as were all 7 at attractive centres.", "barriers": "Missed. The cross-sections' own had a value for only 11, which missed by 0.02 eV on average, or as much as their size. Of the 16 classical barriers on the curves, 8 were under 0.1 eV, and the rest were 0.12 to 2.3 eV. So a high barrier or a small cross-section here doesn't show that the real capture is slow."}, "known_error": "A random sample, of 69 levels of 25 defects, was repeated in HSE06 in a cell about twice as large, at one k-point. In gaps over 2 eV the levels moved by 0.3% of the gap on average, the relaxation energies by 1.5% of their mean and the barriers by 5% of theirs. In narrower gaps those were 1.3%, 7% and 27%, the last mostly in a few cases. Cross-sections typically moved under twofold, but at worst by over 10⁵ (in Ge). By the later, fuller set of those repeats, about one in nine distances between the minima, and one in seven Huang–Rhys factors, moved by 10% or more. Searching 26 crossings in all coordinates changed their barriers by about 20% of their mean, and lowered 5 by over 0.1 eV. In a small cell, VASP's HSE06 repeated 172 sums of the two relaxation energies to 0.3% of their mean in the wider gaps, and to 0.5% in the narrower. In one more it ended in another electronic state, and was 55% higher. A barrier that rests on an extended curve is rough. Searching 47 defects again, with three times the random moves, found a state that was over 0.1 eV lower at 5 of their 154 stable charges (3%), all in oxides.", "definitions": "Q is the mass-weighted distance along the straight line from the higher charge's minimum (x = 0) to the lower's (x = 1). A charge's relaxation energy is its energy at the other's structure above its own minimum. Its phonon energy is from the cell's curvature along Q about that minimum, and its Huang–Rhys factor counts the phonons in its relaxation. A barrier on the curves is the least classical energy at which the two states meet, with the carrier at its band's edge. Tunnelling or a crossing off the line can make a real activation energy far lower, and a repulsive centre's field adds to it. Marcus's is (released − λ)²/4λ, for the mean relaxation energy λ, where the two are within twofold. A capture is inverted if it releases more than the final charge's relaxation energy. Light's energies are vertical ones, between the level and that band's edge. They're given where they lie in the gap and both charges keep the carrier on the defect, and don't show that it glows. A width is at half height, for a Gaussian. It takes one vibration along the line for all those in the cell, and so is narrower than they would give wherever soft and stiff ones both take part. A cross-section is for direct capture by many phonons alone, into one final structure, and is the coefficient over √(3kT/m), with the density-of-states mass. It leaves out capture through excited or hydrogen-like states, other vibrations, Auger capture and light, so a real one can be far larger. The carrier is taken to be in its band, though many oxides trap holes by themselves. A host's atom between the sites, with an empty site beside it, has sometimes just swung aside by about 1 Å, with its bonds whole. A small v is a vacancy.", "band_gap_eV": {"HSE06": 2.86, "DD-r²SCAN": 3.99, "HISS": 4.05, "r²SCAN": 1.78}, "level_above_valence_band_eV": {"HSE06": 2.16, "DD-r²SCAN": 2.63, "HISS": 2.6, "r²SCAN": 1.58}, "distance_between_the_minima_u½Å": {"HSE06": 1.63, "DD-r²SCAN": 1.67, "HISS": 1.75, "r²SCAN": 1.44}, "longest_move_of_an_atom_Å": {"HSE06": 0.12, "DD-r²SCAN": 0.13, "HISS": 0.14, "r²SCAN": 0.09}, "part_of_each_relaxation_energy_from_ions_beyond_the_cell_eV": 0.28, "states": [{"charge": -1, "net_spin_μB": 1, "structure_in_HSE06": "One Hg lies on a 6-fold site of Sn, with 6 O at 2.13 to 2.30 Å.", "relaxation_energy_eV": {"HSE06": 0.75, "DD-r²SCAN": 0.8, "HISS": 0.87, "r²SCAN": 0.65}, "phonon_energy_meV": {"HSE06": 41, "DD-r²SCAN": 42, "HISS": 43, "r²SCAN": 40}, "Huang_Rhys_factor": {"HSE06": 15.0, "DD-r²SCAN": 16.0, "HISS": 17.0, "r²SCAN": 13.0}}, {"charge": -2, "net_spin_μB": 0, "structure_in_HSE06": "One Hg lies on a 6-fold site of Sn, with 6 O at 2.22 to 2.29 Å.", "relaxation_energy_eV": {"HSE06": 0.85, "DD-r²SCAN": 0.91, "HISS": 1.0, "r²SCAN": 0.71}, "phonon_energy_meV": {"HSE06": 41, "DD-r²SCAN": 42, "HISS": 43, "r²SCAN": 42}, "Huang_Rhys_factor": {"HSE06": 17.0, "DD-r²SCAN": 18.0, "HISS": 20.0, "r²SCAN": 14.0}}], "electron_capture": {"reaction": "Hg_Sn(-1) + e⁻ → Hg_Sn(-2)", "centre": "repulsive", "energy_released_eV": {"HSE06": 0.7, "DD-r²SCAN": 1.36, "HISS": 1.45, "r²SCAN": 0.2}, "barrier_on_the_curves_eV": {"HSE06": 0.01, "DD-r²SCAN": 0.05, "HISS": 0.05, "r²SCAN": 0.09}, "Marcus's_barrier_eV": {"HSE06": 0.0, "DD-r²SCAN": 0.07, "HISS": 0.07, "r²SCAN": 0.09}, "emitted_light_eV": {"DD-r²SCAN": 0.45, "HISS": 0.45}, "absorbed_light_that_frees_the_carrier_eV": {"HSE06": 1.45, "DD-r²SCAN": 2.16, "HISS": 2.32, "r²SCAN": 0.85}, "direct_multiphonon_cross_section_at_300_K_cm²": {"HSE06": 3.8e-18, "DD-r²SCAN": 1.7e-18, "HISS": 1.9e-18, "r²SCAN": 1.3e-19}, "its_range_among_the_hybrids_in_decades": 0.3, "in_HSE06": {"coupling_eV_per_u½Å": 0.0072, "coupling_taken_at": "Hg_Sn(-2)", "Sommerfeld_factor_at_300_K": 0.04, "coefficient_at_300_K_cm³_per_s": 9.4e-11, "cross_section_cm²": {"150 K": 1.8e-18, "450 K": 4.9e-18}, "its_activation_energy_near_300_K_eV": 0.02}}, "hole_capture": {"reaction": "Hg_Sn(-2) + h⁺ → Hg_Sn(-1)", "centre": "attractive", "energy_released_eV": {"HSE06": 2.16, "DD-r²SCAN": 2.63, "HISS": 2.6, "r²SCAN": 1.58}, "barrier_rests_on_an_extended_curve_in": "HSE06, DD-r²SCAN, HISS and r²SCAN", "Marcus's_barrier_eV": {"HSE06": 0.57, "DD-r²SCAN": 0.93, "HISS": 0.74, "r²SCAN": 0.29}, "emitted_light_eV": {"HSE06": 1.41, "DD-r²SCAN": 1.83, "HISS": 1.73, "r²SCAN": 0.93}, "its_width_at_0_K_eV": {"HSE06": 0.44, "DD-r²SCAN": 0.45, "HISS": 0.46, "r²SCAN": 0.43}, "absorbed_light_that_frees_the_carrier_eV": {"DD-r²SCAN": 3.54, "HISS": 3.6}, "doubts_on_the_cross_section": "The coupling along the line is very weak, as it is where symmetry forbids it, so other vibrations, or a band just past the edge, may carry the capture. An attractive centre often captures much faster through its hydrogen-like states.", "direct_multiphonon_cross_section_at_300_K_cm²": {"HSE06": 2.6e-22, "DD-r²SCAN": "under 1e-24", "HISS": 1.9e-24, "r²SCAN": 3.1e-19}, "in_HSE06": {"coupling_eV_per_u½Å": 0.0014, "coupling_taken_at": "Hg_Sn(-1)", "Sommerfeld_factor_at_300_K": 34.0, "coefficient_at_300_K_cm³_per_s": 2.5e-15, "cross_section_cm²": {"150 K": 1.1e-22, "450 K": 1.2e-21}, "its_activation_energy_near_300_K_eV": 0.07}}, "agreement_between_methods": {"the_level_lies": {"in the gap's upper half": "HSE06, DD-r²SCAN, HISS and r²SCAN"}, "the_lower_barrier_on_the_curves_is": {"the electron's": "HSE06, DD-r²SCAN, HISS and r²SCAN"}, "the_electron's_capture_is": {"not inverted": "HSE06 and r²SCAN", "inverted": "DD-r²SCAN and HISS"}, "the_hole's_capture_is": {"inverted": "HSE06, DD-r²SCAN, HISS and r²SCAN"}, "range_of_λ_among_the_hybrids_as_percent_of_its_mean": 16}, "atoms_in_HSE06": {"orbital_that_takes_the_carrier": "By Löwdin's projections at x = 0.5 and one k-point, which can make like atoms differ, it has 26% on Hg1 (mostly d), 15% on O2 (mostly p), 15% on O1 (mostly p), 14% on O3 (mostly p) and 14% on O4 (mostly p), and 3% on the half of the atoms that is furthest from the defect.", "bonds_and_near_distances_that_change_most_Å_from_-1_to_-2": ["O3–Hg1 2.168 → 2.289", "O4–Hg1 2.168 → 2.289", "O1–Hg1 2.129 → 2.224", "O2–Hg1 2.129 → 2.224", "Sn2–O4 2.031 → 1.966", "Sn1–O3 2.031 → 1.966"], "columns": "atom | place at x = 0, in Å from the defect's middle | move to x = 1, in Å | moments at x = 0 and 1, in μB | Bader charges likewise", "nearest_atoms": ["Hg1 | 0.00 0.00 0.00 | 0.00 0.00 0.00 | 0.29 0.00 | 1.42 1.21", "O1 | -1.51 -1.50 0.00 | -0.07 -0.06 0.00 | 0.15 0.00 | -1.18 -1.26", "O2 | 1.51 1.50 0.00 | 0.07 0.06 0.00 | 0.15 0.00 | -1.18 -1.26", "O3 | 0.94 -0.94 -1.71 | 0.05 -0.05 -0.10 | 0.16 0.00 | -1.19 -1.29", "O4 | -0.94 0.94 1.71 | -0.05 0.05 0.10 | 0.16 0.00 | -1.19 -1.29", "O5 | 1.00 -1.00 1.82 | -0.01 0.01 0.00 | -0.01 0.00 | -1.29 -1.29", "O6 | -1.00 1.00 -1.82 | 0.01 -0.01 0.00 | -0.01 0.00 | -1.29 -1.29", "Sn1 | 2.37 -2.37 -1.59 | 0.00 0.00 -0.02 | 0.01 0.00 | 2.63 2.63", "Sn2 | -2.38 2.37 1.59 | 0.00 0.00 0.02 | 0.01 0.00 | 2.63 2.63"]}, "curves_in_HSE06": {"columns": "x | Q in u½Å | the cell's energy in eV above its own minimum, of Hg_Sn(-1) | of Hg_Sn(-2). Brackets mark a point that the curve leaves out, as one charge's electrons are changing their state there or before it, and a dash one that wasn't obtained.", "points": ["-2.04 | -3.33 | 2.611 | –", "-1.53 | -2.51 | 1.419 | (3.508)", "-1.04 | -1.69 | 0.618 | (2.388)", "-0.52 | -0.86 | 0.151 | 1.345", "0.00 | 0.00 | 0.000 | 0.570", "0.25 | 0.41 | 0.032 | 0.318", "0.50 | 0.82 | 0.126 | 0.140", "0.75 | 1.23 | 0.276 | 0.035", "1.00 | 1.63 | 0.472 | 0.000", "1.50 | 2.45 | (0.931) | 0.136", "2.06 | 3.36 | – | 0.594", "2.63 | 4.30 | – | 1.395", "3.24 | 5.30 | – | 2.596"]}, "host_crystal": {"primitive_cell_Å": ["0.0000 0.0000 3.2007", "4.7596 0.0000 0.0000", "0.0000 4.7596 0.0000"], "supercell_matrix": [[-2, 2, -1], [2, -1, -2], [-2, -2, 1]], "nearest_image_Å": 12.4, "means_over_directions_in_r²SCAN": {"optical_permittivity": 4.12, "static_permittivity": 11.2, "mean_longitudinal_optical_phonon_meV": 79}, "masses_of_one_band_and_valley_in_HSE06": {"electron": {"density_of_states": 0.23, "harmonic_mean": 0.23}, "hole": {"density_of_states": 1.4, "harmonic_mean": 1.4}}}, "run_times": ["HSE06 relaxation and search for lower electronic states in our DFT code, 3 runs (120 atoms): 20 to 31 s each on one H100.", "HSE06 in our DFT code: both charges' relaxations, the points of both curves, and the searches for lower electronic states (120 atoms): 120 s on one H100.", "HSE06 relaxation of the perfect supercell, and band edges in the primitive cell, in our DFT code (120 atoms): 16 s on one H200.", "HSE06 electron–phonon couplings with the band edges in our DFT code (120 atoms): 119 s on one H100.", "DD-r²SCAN in our DFT code: both charges' relaxations, the points of both curves, and the searches for lower electronic states (120 atoms): 192 s on one H100.", "DD-r²SCAN relaxation of the perfect supercell, and band edges in the primitive cell, in our DFT code (120 atoms): 12 s on one H200.", "HISS in our DFT code: both charges' relaxations, the points of both curves, and the searches for lower electronic states (120 atoms): 170 s on one H100.", "HISS relaxation of the perfect supercell, and band edges in the primitive cell, in our DFT code (120 atoms): 22 s on one H200.", "r²SCAN in our DFT code: both charges' relaxations, the points of both curves, and the searches for lower electronic states (120 atoms): 580 s on 32 vCPUs (AMD EPYC 9755).", "r²SCAN relaxation of the perfect supercell, and band edges in the primitive cell, in our DFT code (120 atoms): 14 s on 32 vCPUs (Intel Xeon)."]}